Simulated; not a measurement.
{"formula": "Zn3TeO6", "space_group": "C2/c", "property": "refractive index and optical absorption", "method": {"name": "r²SCAN by independent particles, moved to HSE06's gap, without excitons, local fields, phonons or spin–orbit coupling", "program": "dft", "known_error": "In our tests on 54 crystals with direct gaps over 1.2 eV, it missed the refractive index measured below the gap by 3% on average, while Abbe numbers were about a quarter too high, and absorption near the edge was often only half the measured."}, "notes": ["If p, d or f levels of Te form a band edge, spin–orbit coupling mixes them, which can brighten a weak or forbidden transition, though not one that parity forbids, and can shrink the spread between polarisations.", "The onsets share the error of HSE06's gap. In our tests on 31 oxides and halides of Zn, Cd, Ga, In, Ge, Sn or Sb, HSE06's gap was nearly always narrower than the measured one, by 0.55 eV on average.", "The remaining notes are on the crystal's structure and ground state.", "A real form can lie above another if it is made at high pressure or temperature. DFT can also misrank two forms, as r²SCAN puts rutile above anatase, and hcp Co above bcc.", "The gap of an oxide of Zn, Cd, In or tetravalent Sn in r²SCAN is often half the real one."], "caution": "The crystal's structure or ground state is in some doubt; see the notes after the results.", "values": {"refractive_index_at_long_wavelengths": 1.93, "electronic_permittivity": 3.71, "refractive_index_at_589_nm": 1.97, "refractive_index_at_589_nm_by_polarisation": {"at 16° from a": 1.96, "at 13° from c": 1.96, "along b": 1.98}, "birefringence_at_long_wavelengths": 0.021, "birefringence_at_589_nm": 0.021, "abbe_number": 30, "onset_of_direct_absorption_at_1_per_μm_eV": 3.81, "onset_above_band_gap_eV": 0.58, "onset_of_direct_absorption_at_10_per_μm_eV": 4.54, "direct_absorption_at_589_nm_per_μm": 0, "efficiency_of_an_ideal_solar_cell_0.5_μm_thick_by_direct_absorption_percent": 0.4}, "structure": {"cell": {"a": 14.878, "b": 8.848, "c": 10.352, "beta": 93.03}, "sites": [["Zn", "4e", 0, 0.2006, 0.25], ["Zn", "8f", 0.0263, 0.3498, 0.5507], ["Zn", "8f", 0.1367, 0.1383, 0.7575], ["Zn", "8f", 0.1626, 0.2652, 0.0576], ["Zn", "8f", 0.2036, 0.1384, 0.4265], ["Te", "4a", 0, 0, 0], ["Te", "8f", 0.1641, 0.4978, 0.3039], ["O", "8f", 0.0708, 0.0215, 0.1583], ["O", "8f", 0.0715, 0.1603, 0.9288], ["O", "8f", 0.0733, 0.1639, 0.4396], ["O", "8f", 0.0729, 0.4978, 0.9277], ["O", "8f", 0.1004, 0.343, 0.2035], ["O", "8f", 0.1094, 0.3423, 0.7], ["O", "8f", 0.2249, 0.3456, 0.9031], ["O", "8f", 0.2368, 0.3493, 0.3985], ["O", "8f", 0.2421, 0.0194, 0.8202]], "relaxed_in": "r²SCAN", "starting_structure": "a measured one from the Crystallography Open Database"}, "ground_state": {"method": "r²SCAN", "program": "dft", "energy_above_hull_meV_per_atom": 6, "magnetic_order": "none"}, "notes_on_the_results": {"notes": ["Every transition is moved up by 1.24 eV, which makes the least direct gap 3.32 eV, as in HSE06. The band gap in HSE06 is 3.22 eV, and without phonons nothing is absorbed between the two.", "The transition across r²SCAN's least direct gap, at Γ, is forbidden or nearly so: its Kane energy 2|p|²/m is under 0.01 eV. The first transition at that point whose mean Kane energy is 1 eV or more lies 0.36 eV higher.", "Direct absorption that is under 1 per μm, but can still matter in a thick piece, begins at the least direct gap of 3.32 eV.", "Some polarisation reaches 1 per μm at 3.71 eV, and at 3.85 eV all of them do, a spread of 0.14 eV. The first polarisation lies at 20° from c and the last at 19° from a, 88° apart.", "Up to 10 eV, the mean ε₂, smoothed, has a peak of 1.8 at 6.3 eV.", "The remaining notes are on the crystal's structure and ground state.", "The crystal lies 6 meV per atom above another structure of this formula, one built by analogy with a form of Zn₂CoTeO₆, in space group C2/c too but with its atoms arranged differently."]}, "run_times": {"this_property": ["HSE06 single point with band energies (60 atoms, 18 k-points, bands at 4 k-points): 91 s on 32 vCPUs (AMD EPYC).", "r²SCAN single point with independent-particle optics, 2 runs (60 atoms, 36 k-points): 56 s (1 k-point for the optics, 80 empty bands) and 59 min (157 empty bands) on 16 vCPUs.", "Together these used 17 vCPU-hours."]}}